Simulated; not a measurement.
{"material": "amorphous SiO₂/largely crystalline HfO₂ with an oxide layer of 75% Pa and 25% Ga", "family": "dipole layers between amorphous silica and largely crystalline hafnia", "design": {"dopant": "Pa", "codopant": "Ga", "share": 25}, "added_cations_1e14_per_cm2": {"Ga": 1.81, "Pa": 5.44}, "method": "Learned potentials made this structure. NEP89 quenched the two films, and PET-MAD relaxed them, and then, with every mass set to 25 u, melted the middle of the stack at 5000 K, held it at 3200 K for 4.5 ps, cooled it to 1400 K in 9 ps and then to 100 K, and relaxed it. r²SCAN at 500 eV (PAW, Γ point, dipole correction) then relaxed it for up to 12 steps, towards 0.12 eV/Å. Atoms tagged 0 stayed where the potentials put them, and those tagged 2 moved as one body. The undoped stacks' and crystalline oxides' values were calculated beforehand in the DFT code, with the same PAW files. A threshold shift is the vacuum step of a blank, which is the same stack with a layer of HfO₂, less this stack's.", "check_against_measurements": "This method missed its check: for six elements, differences between mean shifts were 0.32 V off, where 0.25 was allowed and predicting no change gives 0.44. That supports a large change's direction, and not its size. The other quantities are unchecked. No measured shift was compared for Ga. No measured shift was compared for Pa.", "limits": "There is no silicon channel, gate metal or fixed charge, and the layer was put at the interface by hand. The potentials have no explicit long-range electrostatics. PET-MAD's energies favour large dipoles more than r²SCAN's do, so it probably exaggerates differences between layers. The slab's free faces can set its gap. The melt's height is fixed by an assumed volume for each oxide, which the added thickness mostly repeats.", "note": "This is one small glass. Its step scatters from glass to glass by 0.6 to 1.2 V, depending on the layer, so only the mean of many is a prediction. A state's shares are as the DFT code divides it among the atoms, and another division would give other shares.", "zero_of_the_shifts": "The blank only adds HfO₂ to HfO₂, which should shift nothing, yet its vacuum step lies 0.26 ± 0.05 V from that of the stack with no layer, for an unknown cause. So the zero of these shifts is unsure by about that much, and those from the blank were mostly more negative than the measured ones. This layer's mean shift is negative from the blank and positive from the stack with no layer, so the calculation doesn't show which way it moves a threshold.", "threshold_shift_of_all_cells_V": {"mean": -0.136, "standard_error": 0.065, "cells": 128, "mean_from_the_stack_with_no_layer": 0.129}, "r2SCAN": {"vacuum_step_hafnia_less_silica_eV": -2.09, "slab_gap_eV": 3.205, "highest_filled_state_shares": {"O": 0.76, "Si": 0.0, "Hf": 0.01, "Ga": 0.0, "Pa": 0.22}, "lowest_empty_state_shares": {"O": 0.11, "Si": 0.0, "Hf": 0.01, "Ga": 0.0, "Pa": 0.88}, "threshold_shift_V": 0.146, "largest_force_left_eV_per_angstrom": 0.082, "dopants": {"Ga": {"effective_coordination_number": 3.99, "oxygen_bond_angstrom": 1.862, "share_of_its_oxygens_on_Si": 0.25, "share_of_its_oxygens_on_Hf": 0.75}, "Pa": {"effective_coordination_number": 4.68, "oxygen_bond_angstrom": 2.137, "share_of_its_oxygens_on_Si": 0.14, "share_of_its_oxygens_on_Hf": 0.71}}, "Si_O_Si_bridges": 43, "oxygens_on_one_Si": 11, "O_O_bonds": 0}, "structure_from_the_learned_potentials": {"cell_angstrom": [10.5, 10.5, 30.0], "elements": "O O O O O Si Si O Si Si Si Si O O O O O O Si O O O Si O Si Si O Si Si O O O O O O Si O O O O Si O O O O Si Si Si O O O Si Si Si O O O O O O O Si O O O Si O O Si Si O O Hf Hf O Hf Hf O Hf O O O O O Hf O O O O Hf O O Hf Hf Hf Hf Hf O Hf O O Hf Hf O O O O O O O O Hf O O Hf O Hf O O O O O Hf O O Hf O O O O O Hf O O O O Hf O Hf O O O Hf O O O O Ga O Pa O O O O O Ga Pa Pa Pa O O O Pa O O Pa O O O O", "tags": "11100010101011010011110001001100010111001110101101010011110111000111000021212112221112111112212111112221211122222222222121111112212221112112122211111111111111111111111111", "positions_angstrom": [[7.395, 0.716, 10.1], [9.518, 6.894, 10.401], [10.371, 8.127, 12.559], [3.056, 2.138, 5.583], [9.836, 2.84, 7.876], [6.588, 8.017, 8.833], [9.163, 7.689, 13.565], [6.633, 6.939, 7.629], [2.752, 8.249, 9.649], [5.746, 5.693, 7.141], [6.48, 1.749, 10.984], [9.728, 3.36, 6.322], [9.45, 9.558, 10.626], [6.659, 9.269, 12.245], [7.892, 8.933, 8.678], [1.222, 8.217, 10.162], [4.562, 0.267, 6.751], [6.863, 2.815, 7.816], [6.665, 7.679, 11.918], [9.521, 6.363, 14.455], [7.365, 2.857, 11.775], [6.574, 7.402, 10.325], [1.737, 2.535, 6.417], [1.404, 1.349, 7.493], [3.181, 6.99, 6.996], [10.268, 5.464, 10.248], [0.522, 5.616, 8.825], [4.098, 9.515, 7.617], [10.302, 8.221, 10.935], [6.392, 4.488, 13.919], [2.936, 9.624, 8.769], [5.341, 8.984, 8.506], [10.031, 4.957, 6.447], [1.327, 0.296, 12.363], [1.696, 6.51, 6.595], [0.72, 1.53, 11.531], [3.654, 8.234, 10.982], [2.877, 7.102, 13.323], [3.284, 7.019, 8.631], [5.412, 4.876, 8.502], [5.682, 10.284, 13.055], [0.817, 1.533, 9.904], [8.244, 2.676, 15.783], [1.871, 3.975, 7.186], [9.596, 3.974, 12.989], [6.883, 3.196, 6.221], [2.315, 5.508, 19.668], [0.731, 4.263, 12.719], [3.531, 8.483, 6.494], [0.822, 5.337, 11.486], [0.426, 2.668, 5.461], [3.96, 7.941, 12.542], [5.512, 3.273, 8.616], [0.095, 1.511, 8.449], [9.263, 4.177, 10.419], [7.034, 7.032, 15.778], [1.416, 4.713, 14.065], [9.243, 4.253, 20.88], [6.562, 4.777, 6.092], [5.492, 1.005, 12.014], [5.522, 2.297, 16.834], [8.506, 10.191, 9.471], [9.449, 0.382, 8.351], [4.343, 6.039, 6.416], [8.344, 2.953, 5.614], [8.921, 3.202, 11.709], [5.505, 2.658, 10.077], [5.337, 7.081, 12.608], [0.892, 5.282, 7.287], [4.426, 1.811, 6.374], [4.299, 2.592, 7.797], [5.72, 2.302, 5.526], [7.397, 1.823, 24.109], [0.246, 2.692, 20.443], [2.144, 0.679, 24.528], [2.167, 0.152, 19.158], [3.896, 1.829, 24.108], [9.445, 6.94, 20.404], [5.542, 0.139, 19.074], [2.141, 5.933, 24.536], [0.394, 3.082, 22.53], [9.144, 8.372, 24.477], [7.49, 9.208, 18.931], [3.55, 4.283, 18.979], [3.807, 2.808, 20.388], [5.649, 0.679, 24.531], [5.589, 9.487, 20.798], [3.821, 1.388, 18.727], [0.867, 5.617, 18.93], [8.936, 0.19, 19.272], [7.301, 1.319, 18.911], [0.391, 5.608, 22.721], [3.892, 7.083, 24.106], [6.88, 1.167, 16.129], [9.144, 9.74, 22.999], [7.259, 2.774, 20.444], [9.282, 5.306, 19.061], [1.22, 8.684, 15.186], [2.881, 5.815, 14.881], [2.331, 9.546, 20.911], [9.142, 5.931, 24.539], [0.393, 1.826, 24.109], [5.645, 9.744, 23.003], [8.773, 0.255, 17.026], [5.644, 5.935, 24.535], [5.516, 1.676, 20.566], [7.95, 7.07, 12.656], [2.07, 4.268, 20.849], [7.396, 0.358, 22.711], [5.643, 3.121, 24.483], [9.145, 3.117, 24.491], [2.143, 9.746, 23.0], [2.141, 8.374, 24.472], [0.393, 8.334, 22.519], [7.394, 7.08, 24.108], [0.393, 0.361, 22.713], [9.144, 4.49, 23.016], [7.403, 3.08, 22.53], [5.64, 8.375, 24.478], [9.727, 7.753, 17.14], [3.895, 8.335, 22.52], [6.068, 10.055, 17.078], [3.883, 8.077, 20.461], [7.601, 6.609, 18.739], [7.455, 4.091, 18.983], [3.591, 2.561, 16.45], [0.279, 0.943, 18.876], [7.399, 8.33, 22.521], [3.893, 5.607, 22.723], [2.063, 1.723, 20.552], [3.897, 0.361, 22.715], [5.644, 4.495, 23.013], [2.146, 3.12, 24.483], [5.982, 4.988, 16.92], [3.27, 1.398, 14.889], [9.231, 4.992, 16.838], [0.392, 7.082, 24.105], [10.022, 3.339, 18.662], [7.608, 7.906, 20.422], [9.143, 0.674, 24.529], [1.03, 8.717, 18.954], [7.396, 5.607, 22.722], [2.141, 4.493, 23.012], [3.896, 3.083, 22.526], [1.534, 6.118, 16.338], [9.048, 1.644, 20.736], [3.701, 7.438, 16.011], [0.564, 7.866, 20.624], [6.324, 0.341, 14.419], [10.237, 2.343, 16.737], [9.117, 9.446, 20.865], [2.151, 6.812, 20.839], [4.242, 9.445, 13.269], [1.386, 2.891, 12.14], [3.423, 6.665, 18.87], [10.271, 6.344, 16.106], [7.538, 4.879, 15.275], [5.666, 5.428, 18.79], [2.255, 8.096, 17.227], [8.736, 8.883, 14.557], [9.607, 1.737, 11.7], [5.663, 6.949, 20.425], [7.896, 8.644, 16.578], [5.592, 4.189, 20.829], [3.79, 4.244, 15.563], [1.877, 10.427, 14.51], [2.22, 10.286, 17.004], [0.282, 1.308, 15.076], [3.879, 9.278, 18.823], [1.682, 2.73, 17.114]]}, "structure_after_r2SCAN": {"cell_angstrom": [10.5, 10.5, 30.0], "elements": "O O O O O Si Si O Si Si Si Si O O O O O O Si O O O Si O Si Si O Si Si O O O O O O Si O O O O Si O O O O Si Si Si O O O Si Si Si O O O O O O O Si O O O Si O O Si Si O O Hf Hf O Hf Hf O Hf O O O O O Hf O O O O Hf O O Hf Hf Hf Hf Hf O Hf O O Hf Hf O O O O O O O O Hf O O Hf O Hf O O O O O Hf O O Hf O O O O O Hf O O O O Hf O Hf O O O Hf O O O O Ga O Pa O O O O O Ga Pa Pa Pa O O O Pa O O Pa O O O O", "tags": "11100010101011010011110001001100010111001110101101010011110111000111000021212112221112111112212111112221211122222222222121111112212221112112122211111111111111111111111111", "positions_angstrom": [[7.404, 0.722, 10.09], [9.505, 6.899, 10.375], [10.396, 8.13, 12.525], [3.056, 2.138, 5.583], [9.836, 2.84, 7.876], [6.588, 8.017, 8.833], [9.202, 7.68, 13.528], [6.633, 6.939, 7.629], [2.761, 8.25, 9.637], [5.746, 5.693, 7.141], [6.487, 1.751, 10.969], [9.728, 3.36, 6.322], [9.46, 9.56, 10.617], [6.691, 9.246, 12.21], [7.892, 8.933, 8.678], [1.238, 8.203, 10.159], [4.562, 0.267, 6.751], [6.863, 2.815, 7.816], [6.692, 7.654, 11.896], [9.59, 6.347, 14.387], [7.385, 2.827, 11.788], [6.583, 7.372, 10.312], [1.737, 2.535, 6.417], [1.404, 1.349, 7.493], [3.181, 6.99, 6.996], [10.256, 5.468, 10.235], [0.522, 5.616, 8.825], [4.098, 9.515, 7.617], [10.308, 8.217, 10.902], [6.444, 4.437, 13.918], [2.936, 9.624, 8.769], [5.341, 8.984, 8.506], [10.031, 4.957, 6.447], [1.405, 0.323, 12.332], [1.696, 6.51, 6.595], [0.746, 1.552, 11.523], [3.701, 8.268, 10.945], [2.88, 7.101, 13.229], [3.284, 7.019, 8.631], [5.412, 4.876, 8.502], [5.722, 10.275, 13.004], [0.815, 1.555, 9.902], [8.391, 2.64, 15.726], [1.871, 3.975, 7.186], [9.605, 3.988, 12.984], [6.883, 3.196, 6.221], [2.464, 5.477, 19.563], [0.74, 4.294, 12.698], [3.531, 8.483, 6.494], [0.814, 5.364, 11.469], [0.426, 2.668, 5.461], [3.993, 7.932, 12.489], [5.512, 3.273, 8.616], [0.095, 1.511, 8.449], [9.265, 4.169, 10.419], [7.202, 6.969, 15.779], [1.445, 4.764, 14.028], [9.402, 4.208, 20.782], [6.562, 4.777, 6.092], [5.482, 0.984, 11.97], [5.666, 2.225, 16.746], [8.508, 10.19, 9.464], [9.449, 0.382, 8.351], [4.343, 6.039, 6.416], [8.344, 2.953, 5.614], [8.935, 3.191, 11.708], [5.517, 2.676, 10.083], [5.361, 7.07, 12.596], [0.892, 5.282, 7.287], [4.426, 1.811, 6.374], [4.299, 2.592, 7.797], [5.72, 2.302, 5.526], [7.555, 1.782, 24.008], [0.387, 2.655, 20.354], [2.302, 0.638, 24.427], [2.307, 0.118, 19.081], [4.054, 1.789, 24.007], [9.57, 6.883, 20.325], [5.671, 0.112, 18.961], [2.299, 5.892, 24.435], [0.552, 3.042, 22.428], [9.302, 8.332, 24.376], [7.703, 9.149, 18.817], [3.695, 4.235, 18.859], [3.95, 2.767, 20.289], [5.807, 0.638, 24.43], [5.773, 9.447, 20.676], [3.962, 1.357, 18.626], [1.008, 5.621, 18.842], [9.1, 0.148, 19.206], [7.457, 1.267, 18.838], [0.55, 5.567, 22.62], [4.05, 7.042, 24.005], [7.039, 1.13, 16.03], [9.303, 9.7, 22.898], [7.422, 2.724, 20.346], [9.419, 5.262, 18.95], [1.382, 8.666, 15.116], [2.993, 5.82, 14.79], [2.547, 9.542, 20.826], [9.3, 5.89, 24.438], [0.552, 1.785, 24.008], [5.804, 9.703, 22.902], [8.929, 0.224, 16.948], [5.802, 5.894, 24.434], [5.659, 1.643, 20.46], [7.977, 7.053, 12.64], [2.23, 4.24, 20.741], [7.555, 0.317, 22.61], [5.802, 3.08, 24.382], [9.303, 3.077, 24.39], [2.301, 9.706, 22.898], [2.299, 8.333, 24.371], [0.551, 8.293, 22.418], [7.553, 7.039, 24.007], [0.551, 0.32, 22.612], [9.302, 4.449, 22.915], [7.562, 3.04, 22.429], [5.798, 8.334, 24.377], [9.955, 7.699, 17.056], [4.053, 8.294, 22.418], [6.267, 10.007, 17.004], [4.022, 8.053, 20.354], [7.734, 6.567, 18.651], [7.598, 4.066, 18.905], [3.742, 2.581, 16.382], [0.42, 0.929, 18.782], [7.557, 8.289, 22.42], [4.051, 5.566, 22.622], [2.21, 1.698, 20.458], [4.056, 0.32, 22.614], [5.802, 4.454, 22.912], [2.304, 3.08, 24.382], [6.072, 4.919, 16.856], [3.438, 1.333, 14.885], [9.39, 4.923, 16.742], [0.55, 7.041, 24.004], [10.178, 3.313, 18.576], [7.74, 7.873, 20.332], [9.301, 0.633, 24.428], [1.153, 8.712, 18.954], [7.554, 5.566, 22.621], [2.299, 4.453, 22.911], [4.054, 3.042, 22.425], [1.666, 6.078, 16.263], [9.2, 1.597, 20.659], [3.766, 7.414, 15.928], [0.697, 7.762, 20.544], [6.4, 0.339, 14.341], [10.384, 2.251, 16.682], [9.242, 9.401, 20.785], [2.306, 6.767, 20.767], [4.28, 9.432, 13.243], [1.399, 2.921, 12.128], [3.57, 6.615, 18.792], [10.41, 6.267, 15.992], [7.643, 4.827, 15.226], [5.807, 5.391, 18.735], [2.288, 8.058, 17.138], [8.777, 8.862, 14.542], [9.638, 1.732, 11.738], [5.805, 6.926, 20.318], [8.069, 8.574, 16.582], [5.726, 4.153, 20.702], [3.887, 4.214, 15.415], [2.044, 10.404, 14.403], [2.302, 10.2, 16.953], [0.474, 1.243, 15.018], [4.016, 9.238, 18.704], [1.823, 2.696, 17.02]]}, "run_times": ["melt and quench of 2 cells with the learned potential PET-MAD, 64 runs (170 atoms): 2,707 to 6,638 s each on 4 vCPUs (AMD EPYC, Intel Xeon).", "r²SCAN relaxation, 128 runs (170 atoms): 291 to 1,567 s each on 16 vCPUs (AMD EPYC, Intel Xeon).", "HSE06 single point, 4 runs (170 atoms): 476 to 1,054 s each on 16 vCPUs (AMD EPYC, Intel Xeon)."]}